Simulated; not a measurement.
{"formula": "AgZn2WO6", "space_group": "C2/m", "property": "magnetic ordering temperature, exchange couplings and magnons", "method": {"name": "r²SCAN fit to collinear orders' energies, with a classical Monte Carlo", "program": "The DFT code and UppASD 6.0.2", "known_error": "Our tests had too few crystals with such spins to give its error."}, "notes": ["These values belong to the calculated collinear order, which may well not be the real one, and another order would have others.", "The couplings are from the energies of collinear orders, with the relaxed crystal held. 20 runs were made, in cells of up to 40 atoms. The k-meshes have 36 to 90 points.", "The Curie–Weiss temperature is much rougher than an ordering temperature, and can have the wrong sign where couplings compete.", "A coupling's neighbours are the number of such pairs that an atom of its first site has, on average.", "With the same couplings, quantum spins S would have mean-field and Curie–Weiss temperatures (S + 1)/S times as large as these classical ones.", "The values leave out spin–orbit coupling.", "The remaining notes are on the crystal's structure and ground state.", "r²SCAN can choose the wrong magnetic order, or give one to a crystal that really has none."], "caution": "Some of these results are doubtful; see the notes after them.", "values": {"neel_temperature_K": 13, "mean_field_temperature_K": 33, "curie_weiss_temperature_K": -34, "model_keeps_the_order": null, "magnon_bandwidth_meV": null, "mean_spins_with_what_they_induce_μB": {"Ag": 1.0}, "chief_couplings": [{"pair": "Ag–Ag", "distance_Å": 4.98, "neighbours": 2, "spins": "parallel", "J_meV": 0.12}, {"pair": "Ag–Ag", "distance_Å": 5.42, "neighbours": 2, "spins": "opposed", "J_meV": -3.23}, {"pair": "Ag–Ag", "distance_Å": 5.78, "neighbours": 4, "spins": "half opposed", "J_meV": 0.11}, {"pair": "Ag–Ag", "distance_Å": 5.85, "neighbours": 4, "spins": "half opposed", "J_meV": -0.35}, {"pair": "Ag–Ag", "distance_Å": 7.36, "neighbours": 4, "spins": "opposed", "J_meV": -0.43}, {"pair": "Ag–Ag", "distance_Å": 9.06, "neighbours": 4, "spins": "half opposed", "J_meV": 0.01}]}, "structure": {"cell": {"a": 10.207, "b": 5.415, "c": 4.979, "beta": 118.1}, "sites": [["Ag", "2a", 0, 0, 0], ["Zn", "4i", 0.2507, 0, 0.8282], ["W", "2d", 0, 0.5, 0.5], ["O", "4i", 0.3371, 0, 0.5687], ["O", "8j", 0.1002, 0.2503, 0.8169]], "relaxed_in": "r²SCAN", "starting_structure": "a calculated one from the Materials Project"}, "ground_state": {"method": "r²SCAN", "program": "dft", "energy_above_hull_meV_per_atom": 90, "magnetic_order": "antiferromagnetic"}, "notes_on_the_results": {"notes": ["They are fitted to E = −Σ J e·e over pairs of unit vectors, so a positive J favours parallel spins. There are 7 couplings, out to 9.1 Å, which take in those of longer bonds. Of the couplings, 1 is too small to tell from none, and taken as none. The fit misses the energies by 0.01 meV per spin, where those energies span 8.7 meV per spin. Divalent silver is like divalent copper, for which KCuF₃ came out over four times too warm, and it has hardly been tested here.", "All of one atom's couplings add up to: Ag +8.44 meV. In such a sum each counts as positive where it favours this order. In the model, parallel spins lie 8.7 meV per spin above this order, with the structure held.", "Cooled in UppASD, the model ends in a spiral or canted state, 0.01 meV per spin below this order. That gain is 0.2% of the cooled state's energy. In that state the Ag–Ag pairs at 5.85 Å that are parallel in this order have a mean cosine of 0.00, and the Ag–Ag pairs at 5.85 Å that are opposed in this order have a mean cosine of −0.06. The gain is under twice what the fit misses its own energies by, so it doesn't show which state is really lower.", "In a classical Monte Carlo (UppASD) the cooled state orders at 13 K, against 33 K in mean field. That state isn't the collinear order that was calculated, but is nearly level with it and has no net moment either, so its temperatures are taken for the crystal's. In one direction its order has next to no stiffness, since its layers or chains are hardly coupled or since couplings cancel, and a lone layer or chain of such spins never quite orders. So the Monte Carlo's figure is only an estimate: the temperature at which the order spreads across the finite sample that was simulated, or across one of its layers. Whether and where the real crystal orders would depend on its anisotropy and on quantum fluctuations, which are left out.", "The remaining notes are on the crystal's structure and ground state.", "Learned potentials relaxed some other structures of this formula and put them higher, and DFT didn't calculate them, so one may still be lower.", "Without a U, the gap in r²SCAN of a compound with moments on an open d shell can be several times too narrow."]}, "run_times": {"this_property": ["r²SCAN single point, 20 runs (spin-polarised): from 8 s (20 atoms, 81 k-points) to 29 s (40 atoms, 40 k-points) on 16 vCPUs (AMD EPYC), summing to 5.6 min.", "UppASD, classical Heisenberg Monte Carlo temperature scan with the model's ground state and spin waves (2 spins and 20 couplings per cell, supercells of some thousands of spins): 2.0 min on 16 vCPUs (AMD EPYC).", "Together these used 2.0 vCPU-hours."]}}